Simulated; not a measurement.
{"formula": "NdCo2B2", "space_group": "P2_1/c", "property": "electric field gradients and quadrupole couplings", "method": {"name": "r²SCAN", "program": "our DFT code", "known_error": "In our tests on 74 crystals, 83 quadrupole couplings of various elements lay typically 10% from the measured ones, and within 25% four times in five, though small ones can be far off."}, "notes": ["The gradients are for atoms at rest. Vzz is the tensor's principal value of largest size. A coupling is the size of eQVzz/h, for the isotope's tabulated quadrupole moment Q (Stone, IAEA, INDC(NDS)-0833, 2021). A site's number counts its element's sites in the structure's order.", "In our tests on five metals of lanthanides with 4f in the core, each relaxed in both codes, our DFT code's and VASP's gradients at atoms other than the lanthanide and Pt differed by up to a quarter, and small ones and their asymmetries by more.", "Any hyperfine field from the 4f moments of Nd is left out.", "The remaining notes are on the crystal's structure and ground state.", "A measured crystal that otherwise matches it is reported with a distortion to a lower symmetry, which the calculated one lacks.", "A real form can lie above another if it is made at high pressure or temperature. DFT can also misrank two forms, as r²SCAN puts rutile above anatase, and hcp Co above bcc.", "Nd is calculated as trivalent, with its 4f electrons held in the core, so their moment and levels are left out. Its PAW file is pslibrary's, regenerated with an added f projector that was set by agreement with VASP.", "r²SCAN puts the magnetic metals Cr, Fe and Co too low in energy beside many of their compounds, so one that has been made can seem unstable, most of all where that element is among its competing phases."], "caution": "Some of these results are doubtful; see the notes after them.", "structure": {"cell": {"a": 6.741, "b": 5.75, "c": 6.443, "beta": 92.83}, "sites": [["Nd", "4e", 0.2461, 0.1216, 0.4895], ["Co", "4e", 0.1338, 0.6748, 0.3107], ["Co", "4e", 0.3821, 0.6046, 0.6119], ["B", "4e", 0.0728, 0.5674, 0.6035], ["B", "4e", 0.4256, 0.6441, 0.3145]], "relaxed_in": "r²SCAN", "starting_structure": "a measured one from the Crystallography Open Database"}, "values": {"sites": {"Nd": {"Vzz_1e21_V_per_m2": null}, "Co1": {"Vzz_1e21_V_per_m2": 4.79, "asymmetry": 0.26, "isotope": "59Co", "quadrupole_coupling_size_MHz": 48.6, "highest_NQR_line_MHz": 10.3}, "Co2": {"Vzz_1e21_V_per_m2": 2.03, "asymmetry": 0.64, "isotope": "59Co", "quadrupole_coupling_size_MHz": 20.6, "highest_NQR_line_MHz": 4.23}, "B1": {"Vzz_1e21_V_per_m2": 0.83, "asymmetry": 0.5, "Vzz_axis": "at 77° to its shortest bond (to B)", "isotope": "11B", "quadrupole_coupling_size_MHz": 0.818, "highest_NQR_line_MHz": 0.426}, "B2": {"Vzz_1e21_V_per_m2": 1.09, "asymmetry": 0.7, "Vzz_axis": "at 79° to its shortest bond (to Co)", "isotope": "11B", "quadrupole_coupling_size_MHz": 1.07, "highest_NQR_line_MHz": 0.579}}}, "ground_state": {"method": "r²SCAN", "program": "our DFT code", "energy_above_hull_meV_per_atom": 57, "magnetic_order_without_4f_moments": "none"}, "notes_on_the_results": {"notes": ["In 10²¹ V/m², Vzz comes out as +9.38 (asymmetry 0.58) at Nd. That isn't given as a value, since the 4f electrons are frozen as a round shell, which leaves out their own gradient.", "By Löwdin's projections, B1's p orbital along the axis of Vzz holds 0.85 electrons, and the two across it 0.94 each on average; B2's p orbital along the axis of Vzz holds 0.82 electrons, and the two across it 0.93 each on average. These counts move charge from anions to cations, so they compare only between sites with like neighbours, and to about 0.03 electron. In our tests an imbalance of under 0.2 electron followed the gradient poorly.", "At Co1 and Co2, a coarser mesh of k-points may change the gradient by up to a quarter, or by 0.04 × 10²¹ V/m² where it is small.", "The remaining notes are on the crystal's structure and ground state.", "The crystal's relaxation began in space group P-1 with 20 atoms in the primitive cell, and ended within 0.03 Å of the higher symmetry of space group P2_1/c.", "The crystal lies 57 meV per atom above another structure of this formula, one from the Materials Project in space group I4/mmm."]}, "run_times": {"this_property": ["Our DFT code, r²SCAN single point with electric field gradients, 2 runs (20 atoms): 55 s (360 k-points) and 95 s (768 k-points) on 16 vCPUs (AMD EPYC).", "Our DFT code, r²SCAN single point (20 atoms, 360 k-points): 68 s on 16 vCPUs (AMD EPYC).", "Together these used 58 vCPU-minutes."]}}